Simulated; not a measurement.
{"guest": "Cl", "face": "IrSi(011)", "about": "Cl in place of Si, from the face inwards. That bears on whether it gathers at the face of a growing film of IrSi, or is buried in it. The face was cut from the crystal with a = 5.56, b = 3.29, c = 6.27 Å, with Si outermost.", "method": "Plane-wave PAW DFT in VASP 6.6.1, with its usual datasets at 450 eV. rev-vdW-DF2 made the structures, from the proposals of the learned potential PET-MAD. RPBE, BEEF-vdW and r²SCAN+rVV10 are single points on those, with all lengths scaled to each one's own lattice. The face is an ideal one, in a small cell with no other defect, and energies are electronic unless they say otherwise. The slab is Ir32Si32, 10.3 Å thick with its lowest 20 atoms held, in a cell of 0.79 nm² by 24.1 Å. Its k-mesh is 3×3 for structures and 4×4 shifted for energies, which are extrapolated from a Gaussian smearing of 0.2 eV, and have a dipole correction. The slab's runs have no spin, and each state was tested for a magnet from one start in rev-vdW-DF2. Against rev-vdW-DF2's, lengths are +0.6% in RPBE, +0.3% in BEEF-vdW, -0.5% in r²SCAN+rVV10. The guest is counted from HCl less ½ H2, in the gas, and the atom that it replaces from solid Si, which needn't be in equilibrium with this compound.", "search": "One Si atom was replaced in each of 4 of its planes. At each site, PET-MAD relaxed 32 starts up to 1.5 Å off the site, and DFT the lowest one or two that stayed within 2.4 Å of it and left the other atoms on theirs. Any structure in which whole planes of the film had slid was set aside, even if lower, since these values are for the unfaulted film. The guest may be lower between the atoms, on top of the face, or where a neighbour has filled the site, none of which is sought here, and nor is any barrier.", "known_errors": ["Our check against measurements, mostly quoted ones, had only lone atoms in pure metals, with no halogen and only two on a lattice site. It added the interstitials' zero-point energies. For the deepest H's energy against the enthalpy of solution in the bulk, in 14 cases (H), rev-vdW-DF2 was off by a mean 0.11 eV (24% of their mean size), and by 21% in the changes between them, which met our mark. The first figure is 42% in RPBE, 52% in BEEF-vdW and 23% in r²SCAN+rVV10. For the face's state against the deepest, beside the enthalpy of segregation, in 15 cases (C, S, Si and H), rev-vdW-DF2 was off by a mean 0.29 eV (23% of their mean size), and by 56% in the changes between them, which missed our mark. The first figure is 25% in RPBE, 25% in BEEF-vdW and 30% in r²SCAN+rVV10. Those on a lattice site were off by 0.70 eV (50%) and 0.75 eV (79%), against measurements that we had marked beforehand as weak.", "In random samples, the differences between a case's states and tops moved by a mean 0.01 eV (1% of their mean size) and at most 0.10 eV, in 174 cases, with two more k-points each way in rev-vdW-DF2. Lone atoms' formation energies then moved by a mean 0.01 eV (1% of their mean size) and at most 0.14 eV, in 171 cases. The Bader charges' grid wasn't tested.", "Our DFT code, a second code with its own datasets, differed on the energies between states and tops by a mean 0.02 eV (1% of their mean size) and at most 0.14 eV, in 122 cases, and in r²SCAN+rVV10 by a mean 0.02 eV (1% of their mean size) and at most 0.15 eV, in 122 cases. It didn't repeat the formation energies.", "On lattice sites, a larger slab moved those differences in rev-vdW-DF2 by a mean 0.11 eV (13% of their mean size) and at most 0.53 eV, in 18 cases, and the formation energies by a mean 0.09 eV (5% of their mean size) and at most 0.59 eV, in 20 cases.", "Between the atoms, a larger slab moved those differences in rev-vdW-DF2 by a mean 0.08 eV (4% of their mean size) and at most 0.37 eV, in 9 cases, and the formation energies by a mean 0.05 eV (4% of their mean size) and at most 0.20 eV, in 9 cases.", "With three times the starts, on the same potential, 1 of 119 states and 1 of 15 tops were new or over 0.05 eV lower."], "sites": [{"site_under_the_outermost_atoms_Å": 0.0, "the_guest_lies": "beside or over the vacancy, rather than in it", "formation_energy_eV": {"rev-vdW-DF2": 1.25, "RPBE": 1.67, "BEEF-vdW": 1.25, "r²SCAN+rVV10": 1.29, "range": "0.42 eV, 31% of their mean size", "signs": "agree"}, "energy_over_that_at_4.5_Å_eV": {"rev-vdW-DF2": -2.83, "RPBE": -3.05, "BEEF-vdW": -3.12, "r²SCAN+rVV10": -3.14, "range": "0.31 eV, 10% of their mean size", "signs": "agree"}, "in_rev-vdW-DF2": {"move_off_the_site_Å": 1.78, "height_over_the_clean_face's_outermost_atoms_Å": 0.99, "nearest_neighbours_Å": {"Ir": [2.39, 2.51]}, "bader_charge_e": -0.39, "largest_move_of_a_film_atom_Å": 0.32, "it_and_its_neighbours_Å": "Cl 0.00 0.00 0.99; Ir -0.93 1.02 -0.96; Ir 1.65 -0.84 -0.70"}}, {"site_under_the_outermost_atoms_Å": 1.5, "the_guest_lies": "in the site", "formation_energy_eV": {"rev-vdW-DF2": 3.93, "RPBE": 4.6, "BEEF-vdW": 4.21, "r²SCAN+rVV10": 4.32, "range": "0.67 eV, 16% of their mean size", "signs": "agree"}, "energy_over_that_at_4.5_Å_eV": {"rev-vdW-DF2": -0.14, "RPBE": -0.11, "BEEF-vdW": -0.15, "r²SCAN+rVV10": -0.11, "range": "0.04 eV, 31% of their mean size", "signs": "agree"}, "in_rev-vdW-DF2": {"move_off_the_site_Å": 0.34, "height_over_the_clean_face's_outermost_atoms_Å": -1.27, "nearest_neighbours_Å": {"Ir": [2.4, 2.43, 2.49, 2.54, 2.82, 2.9], "Si": [2.76]}, "bader_charge_e": -0.38, "largest_move_of_a_film_atom_Å": 0.34, "it_and_its_neighbours_Å": "Cl 0.00 0.00 -1.27; Ir -0.15 2.30 -0.59; Ir 2.25 0.29 -0.39; Ir -2.35 0.38 -0.55; Ir 0.86 -2.29 -0.58; Si -1.43 -1.79 0.27; Ir 0.84 1.38 -3.58; Ir -0.50 -1.19 -3.88"}}, {"site_under_the_outermost_atoms_Å": 2.7, "the_guest_lies": "in the site", "formation_energy_eV": {"rev-vdW-DF2": 4.6, "RPBE": 5.22, "BEEF-vdW": 4.85, "r²SCAN+rVV10": 5.0, "range": "0.62 eV, 13% of their mean size", "signs": "agree"}, "energy_over_that_at_4.5_Å_eV": {"rev-vdW-DF2": 0.53, "RPBE": 0.51, "BEEF-vdW": 0.48, "r²SCAN+rVV10": 0.57, "range": "0.09 eV, 17% of their mean size", "signs": "agree"}, "in_rev-vdW-DF2": {"move_off_the_site_Å": 0.18, "height_over_the_clean_face's_outermost_atoms_Å": -2.75, "nearest_neighbours_Å": {"Ir": [2.44, 2.51, 2.54, 2.57, 2.83, 2.95], "Si": [2.83]}, "bader_charge_e": -0.34, "largest_move_of_a_film_atom_Å": 0.59, "it_and_its_neighbours_Å": "Cl 0.00 0.00 -2.75; Ir 0.19 -2.33 -3.44; Ir 2.34 -0.43 -3.55; Ir -1.01 2.19 -3.55; Ir -2.34 -0.40 -3.73; Ir -0.82 -1.49 -0.49; Si 1.42 1.70 -4.52; Ir 0.50 1.11 -0.07"}}, {"site_under_the_outermost_atoms_Å": 4.5, "the_guest_lies": "in the site", "formation_energy_eV": {"rev-vdW-DF2": 4.07, "RPBE": 4.71, "BEEF-vdW": 4.36, "r²SCAN+rVV10": 4.43, "range": "0.64 eV, 15% of their mean size", "signs": "agree"}, "in_rev-vdW-DF2": {"move_off_the_site_Å": 0.31, "height_over_the_clean_face's_outermost_atoms_Å": -4.38, "nearest_neighbours_Å": {"Ir": [2.48, 2.53, 2.6, 2.62, 2.71, 2.75], "Si": [2.95, 2.97]}, "bader_charge_e": -0.36, "largest_move_of_a_film_atom_Å": 0.53, "it_and_its_neighbours_Å": "Cl 0.00 0.00 -4.38; Ir -2.23 0.42 -3.39; Ir -0.16 2.37 -3.50; Ir -0.44 -0.99 -6.74; Ir 1.10 -2.21 -3.49; Ir 2.44 0.37 -3.26; Ir 0.94 1.55 -6.45; Si -1.39 -1.74 -2.43; Si -2.67 -0.57 -5.56"}}], "doubts": ["Some of these results are doubtful; see the notes after them."], "notes_on_the_results": {"doubts": ["The state at 1.5 Å isn't the lowest that was found. A structure with the guest over 2.4 Å from the site lies 1.69 eV lower, in rev-vdW-DF2 on the structures' mesh, and such structures weren't sought for themselves.", "The state at 2.7 Å has a whole plane of the film shifted sideways by 0.3 Å, so its energy may depend on the slab's size.", "The state at 4.5 Å has a whole plane of the film shifted sideways by 0.3 Å, so its energy may depend on the slab's size."]}, "run_times": ["rev-vdW-DF2 single points on a crystal at several volumes in VASP, 2 runs (2 to 8 atoms): 395 to 931 s each on 16 vCPUs (AMD EPYC).", "RPBE single points on a crystal at several volumes in VASP, 2 runs (2 to 8 atoms): 23 to 225 s each on 16 vCPUs (AMD EPYC).", "BEEF-vdW single points on a crystal at several volumes in VASP, 2 runs (2 to 8 atoms): 395 to 875 s each on 16 vCPUs (AMD EPYC).", "r²SCAN+rVV10 single points on a crystal at several volumes in VASP, 2 runs (2 to 8 atoms): 367 to 589 s each on 16 vCPUs (AMD EPYC).", "a search with the learned potential PET-MAD, 5 runs (64 atoms): 78 to 99 s each on 16 vCPUs (AMD EPYC).", "rev-vdW-DF2 relaxation of a slab in VASP, with the learned potential PET-MAD choosing the steps, 8 runs (64 atoms): 674 to 1,583 s each on 16 vCPUs (AMD EPYC, Intel Xeon).", "rev-vdW-DF2 single point on a slab in VASP, with Bader's charges by critic2, 5 runs (64 atoms): 339 to 729 s each on 16 vCPUs (AMD EPYC, Intel Xeon).", "RPBE, BEEF-vdW and r²SCAN+rVV10 single points on a slab in VASP, 5 runs (64 atoms): 1,729 to 2,718 s each on 16 vCPUs (AMD EPYC, Intel Xeon).", "rev-vdW-DF2 test for spin in VASP, 5 runs (64 atoms): 907 to 2,028 s each on 16 vCPUs (AMD EPYC).", "rev-vdW-DF2 relaxation of a molecule, and its single points in four functionals, in VASP, 2 runs (2 atoms): 132 to 182 s each on 16 vCPUs (AMD EPYC)."]}